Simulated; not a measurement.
{"formula": "C4H4N4O8", "space_group": "P-1", "property": "band gap", "method": {"name": "HSE06, without phonons or spin–orbit coupling, but for the values that name the coupling", "program": "dft", "known_error": "In our tests on crystals of molecules or rare-gas atoms, HSE06's gap was 2 to 4.6 eV narrower than our G₀W₀'s and 3.8 narrower than one measured band gap, though 0.3 above one edge of absorption."}, "notes": ["HSE06's band edges were sought on its k-mesh, at points where the ground state's bands lie at or near their edges, and where its own levels pointed to a narrower gap. So a place that symmetry doesn't fix is usually taken from those bands, and is only rough.", "Coordinates of k are in the reciprocal axes of the conventional cell."], "values": {"band_gap_eV": 5.26, "gap_type": "indirect, but nearly direct", "valence_top_at": "zone-boundary point k = (0.5, 0, 0.5)", "conduction_bottom_at": "zone-boundary point k = (0.5, 0.5, 0.5)", "least_direct_gap_eV": 5.29, "least_direct_gap_at": "near k = (−0.42, 0.4, 0.16)", "band_gap_with_spin_orbit_eV": 5.26}, "structure": {"cell": {"a": 6.091, "b": 7.451, "c": 8.907, "alpha": 85.31, "beta": 86.61, "gamma": 86.9}, "sites": [["C", "2i", 0.0307, 0.0056, 0.1166], ["C", "2i", 0.0884, 0.8679, 0.9999], ["C", "2i", 0.4308, 0.3694, 0.4877], ["C", "2i", 0.4517, 0.4888, 0.6176], ["H", "2i", 0.0144, 0.7389, 0.0279], ["H", "2i", 0.2637, 0.8471, 0.9722], ["H", "2i", 0.2625, 0.3532, 0.4591], ["H", "2i", 0.5182, 0.2383, 0.5019], ["O", "2i", 0.0647, 0.2156, 0.6959], ["O", "2i", 0.1054, 0.623, 0.595], ["O", "2i", 0.2035, 0.5472, 0.823], ["O", "2i", 0.2426, 0.0834, 0.3123], ["O", "2i", 0.249, 0.9579, 0.6962], ["O", "2i", 0.2967, 0.5007, 0.1959], ["O", "2i", 0.3602, 0.144, 0.0795], ["O", "2i", 0.45, 0.7536, 0.2162], ["N", "2i", 0.1085, 0.0618, 0.7464], ["N", "2i", 0.2295, 0.0848, 0.1771], ["N", "2i", 0.2329, 0.5579, 0.6867], ["N", "2i", 0.4184, 0.5955, 0.2532]], "relaxed_in": "r²SCAN+rVV10", "starting_structure": "a measured one from the Crystallography Open Database"}, "ground_state": {"method": "r²SCAN+rVV10", "program": "dft", "energy_above_hull_meV_per_atom": 828, "band_gap_eV": 3.76, "magnetic_order": "none"}, "notes_on_the_results": {"notes": ["Spin–orbit coupling doesn't change the gap in r²SCAN on this structure, and so is taken not to change HSE06's.", "The remaining notes are on the crystal's structure and ground state.", "Its volume ends 6% smaller than in the measured structure from which it began. The calculation leaves out thermal and zero-point expansion."]}, "run_times": {"this_property": ["HSE06 single point with band energies (40 atoms, 18 k-points, bands at 7 k-points): 54 s on 16 vCPUs (Intel Xeon).", "r²SCAN single point, 2 runs (40 atoms): 8 s (24 k-points) and 11 s (100 k-points) on 16 vCPUs.", "r²SCAN single point with band energies, 3 runs (40 atoms, 24 k-points): from 7 s (bands at 30 k-points) to 27 s (bands at 115 k-points) on 16 vCPUs, summing to 47 s.", "r²SCAN+SOC single point with band energies (40 atoms, 24 k-points, with a search for the band edges over many further k-points): 17 s on 16 vCPUs (AMD EPYC).", "Together these used 37 vCPU-minutes.", "Of these, the runs added for a study of the band edges with spin–orbit coupling (methods run: r²SCAN, r²SCAN+SOC) used 22 vCPU-minutes.", "A calculation may also rest on runs that weren't added for it."]}}